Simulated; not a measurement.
{"formula": "CaAgSbTe3", "space_group": "P2_1/m", "property": "point defect", "of": {"defect": "Ca vacancy"}, "method": {"name": "r²SCAN+rVV10 supercell at one k-point, searched from several starting structures in PBEsol, corrected for its size, and set against HSE06's band edges", "program": "VASP 6.6.1, with our DFT code for the band edges and the permittivity, and pydefect 0.10.1 for the correction"}, "notes": ["Charges from +2 to −2 were calculated, in a supercell of 48 atoms whose images lie 11.6 Å apart. There, at one mean-value k-point, away from Γ, VASP relaxed 29 defect structures with PBEsol, and then, with r²SCAN+rVV10, the best at each charge that the defect held. A relaxation stops, often at its first step in the second functional, once it is predicted to gain under 4 meV more in the first or 8 meV in the second, and that gain is counted. One that runs out of steps may have up to 50 meV left. The size correction (after Kumagai and Oba) uses a static permittivity of 28 to 100 by axis.", "At a charge of 0 or above, the vacancy's holes can bond the anions around it in many ways. So further starting structures brought those anions together, or moved one towards the empty site. The most promising new structures, if any, were also relaxed in r²SCAN+rVV10, and count where it finds them clearly lower. A still lower one isn't ruled out.", "The remaining notes are on the crystal's structure and ground state.", "r²SCAN+rVV10 puts Cu's and Ag's filled d levels too high, so such a compound's gap is typically 0.6 to 1.1 eV too narrow, and can close.", "With spin–orbit coupling a gap in r²SCAN+rVV10 is usually too narrow, so it needn't be nearer the real one than the gap without."], "caution": "Some of these results are doubtful; see the notes after them.", "structure": {"cell": {"a": 8.771, "b": 4.334, "c": 9.632, "beta": 102}, "sites": [["Ag", "2e", 0.0758, 0.25, 0.0797], ["Ca", "2e", 0.1802, 0.25, 0.7575], ["Sb", "2e", 0.6698, 0.25, 0.6532], ["Te", "2e", 0.0972, 0.25, 0.3831], ["Te", "2e", 0.5792, 0.25, 0.3379], ["Te", "2e", 0.7372, 0.25, 0.9901]], "relaxed_in": "r²SCAN+rVV10", "starting_structure": "a calculated one from the Alexandria database"}, "values": {"host_band_gap_eV": 1.22, "stable_charges": [0, -1, -2], "transition_levels": [{"charges": "0/-1", "above_valence_band_eV": 0.0, "below_conduction_band_eV": 1.21, "kind": "shallow acceptor"}, {"charges": "-1/-2", "above_valence_band_eV": 0.01, "below_conduction_band_eV": 1.21, "kind": "shallow acceptor"}], "formation_energy_with_fermi_level_at_valence_band_top_eV": {"0": 0.87, "-1": 0.88, "-2": 0.89}, "formation_energy_with_fermi_level_in_mid_gap_eV": -0.33, "growth_for_these_energies": {"favours_the_defect": "most", "chemical_potentials_from_elements_at_0_K_eV": {"Ca": -3.74}, "in_equilibrium_with": ["the phases into which the crystal would decompose, in its place", "solid Ag₂Te from the Materials Project", "solid CaTe from the Materials Project", "solid Sb₂Te₃ from the Materials Project", "solid AgSb₆Te₁₀ (structure by analogy)"]}, "opposite_growth": {"chemical_potentials_from_elements_at_0_K_eV": {"Ca": -3.65}, "in_equilibrium_with": ["the phases into which the crystal would decompose, in its place", "solid CaTe from the Materials Project", "solid Sb₂Te₃ from the Materials Project", "solid Sb₈Te₉"], "adds_to_formation_energy_eV": 0.09}}, "ground_state": {"method": "r²SCAN+rVV10", "program": "our DFT code", "energy_above_hull_meV_per_atom": 73, "magnetic_order": "none"}, "notes_on_the_results": {"notes": ["Aligned by the mean electrostatic potential, HSE06's valence-band top lies 0.26 eV below r²SCAN+rVV10's, and its conduction-band bottom 0.06 eV above r²SCAN+rVV10's, whose gap is 0.90 eV with the supercell's settings. These values leave out spin–orbit coupling, which narrows the ground state's gap by 0.22 eV. Unless it is said below, a deep level stays put while those edges move, so its depth changes by that edge's shift.", "The level (0/−1) is shallow: no deeper state of its hole was found by a search that began in PBEsol, and a hydrogen-like model with a calculated band mass of 0.52 free-electron masses binds it by under 0.01 eV. The level (−1/−2) is shallow: no deeper state of its hole was found by a search that began in PBEsol, and a hydrogen-like model with a calculated band mass of 0.52 free-electron masses binds it by roughly 0.012 eV.", "At a charge of −2, its 7 nearest Te (at first 3.22 to 3.53 Å away) move by under 0.05 Å on average, and its 3 nearest Ag (at first 3.41 to 3.70 Å away) move about 0.05 Å inwards.", "At a charge of 0 it or the atoms near it can rearrange, but the best such structure that was found misses being stable by 0.06 eV where it comes nearest: its 7 nearest Te (at first 3.22 to 3.53 Å away) move by up to 0.5 Å inwards, and its 3 nearest Ag (at first 3.41 to 3.70 Å away) move by 0.1 to 0.7 Å outwards, and two Te have formed a bond of 2.87 Å.", "These energies put the crystal 73 meV per atom above its competing phases of other formulas, so it is taken as level with them, which narrows the chemical potentials' range or fixes them.", "With the Fermi level at the valence-band top, the formation energy is 1.05 eV at a charge of +2 and 1.16 eV at +1. By these runs those charges are never stable, and in a larger cell the defect may not keep them.", "With the Fermi level less than 0.77 eV below the conduction-band bottom its energy is below zero, so it would form until it had pushed the Fermi level back. No growth is in equilibrium with so unstable a crystal. Its own atoms' chemical potentials are on average 0.07 eV higher than those that are used, and one element's may be many times that, which would shift the formation energies, but not the levels."], "on_the_method": {"known_error": "This sort of defect wasn't checked systematically, but donors' levels deeper than 0.1 eV were 0.4 eV from measured ones on average, and anion vacancies' 0.6 eV; formation energies were 0.5 eV off for Schottky and Frenkel pairs, nearly all in halides, and a like calculation of neutral oxygen vacancies was 0.8 eV off."}}, "run_times": {"this_property": ["Our DFT code, r²SCAN single point, 2 runs (12 atoms): 12 s (30 k-points) and 23 s (120 k-points) on 4 vCPUs (AMD EPYC).", "Our DFT code, r²SCAN single point with band energies (12 atoms, 72 k-points, bands at 92 k-points): 21 s on 16 vCPUs (AMD EPYC).", "Our DFT code, r²SCAN single point with band energies, 3 runs (12 atoms): from 26 s (72 k-points, bands at 21 k-points) to 33 s (70 k-points, bands at 4 k-points) on 4 vCPUs, summing to 88 s.", "Our DFT code, HSE06 single point with band energies (12 atoms, 48 k-points, bands at 4 k-points): 3.1 min on 16 vCPUs (AMD EPYC).", "Our DFT code, HSE06 single point (12 atoms, 48 k-points): 1.9 min on 16 vCPUs (AMD EPYC).", "Our DFT code, r²SCAN DFPT Γ-point phonons, permittivity and Born charges with their ground state (12 atoms, 72 k-points, 216-point k-mesh for the density and further k-points of its own for the field's response): 8.4 min on 16 vCPUs (Intel Xeon).", "pydefect, finite-size charge corrections, 17 runs: 2 to 3 s each on 4 vCPUs, summing to 35 s.", "Its runs, timed or not, include those on the perfect crystal, and any on an element, but not those behind its hull of competing phases."]}}